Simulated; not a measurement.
{"formula": "Cr2As3", "space_group": "C2/m", "property": "band gap", "method": {"name": "HSE06, without phonons or spin–orbit coupling", "program": "dft", "known_error": "In our tests HSE06 closed several narrow gaps, of up to 0.3 eV, and an optical one of 0.75 eV. A zero can also be false where the real crystal has a lower symmetry."}, "notes": ["The run keeps the crystal's symmetry, so it could miss a gap that needs orbitals or charges to order.", "The remaining notes are on the crystal's structure and ground state.", "r²SCAN puts the magnetic metals Cr, Fe and Co too low in energy beside many of their compounds, so one that has been made can seem unstable, most of all where that element is among its competing phases.", "r²SCAN can give a metal moments that are too large, or that the real one lacks, and can choose the wrong order.", "r²SCAN's large moments on Cr made several metals' volumes over 5% too large in our tests."], "values": {"band_gap_eV": 0.0}, "structure": {"cell": {"a": 12.465, "b": 3.616, "c": 9.098, "beta": 122.69}, "sites": [["Cr", "4i", 0.1327, 0, 0.3523], ["Cr", "4i", 0.2466, 0, 0.1384], ["As", "4i", 0.1029, 0, 0.8218], ["As", "4i", 0.3741, 0, 0.4634], ["As", "4i", 0.3947, 0, 0.8641]], "relaxed_in": "r²SCAN", "starting_structure": "a guess, made by putting other elements into another crystal's structure, and relaxing or resizing it with learned potentials"}, "ground_state": {"method": "r²SCAN", "program": "dft", "energy_above_hull_meV_per_atom": 96, "band_gap_eV": 0.0, "magnetic_order": "antiferromagnetic"}, "run_times": {"this_property": ["HSE06 single point with band energies (20 atoms, 60 k-points, bands at 9 k-points, spin-polarised): 1.7 min on 32 vCPUs (AMD EPYC).", "HSE06 single point (20 atoms, 60 k-points, spin-polarised): 1.9 min on 16 vCPUs (AMD EPYC).", "Together these used 85 vCPU-minutes."]}}